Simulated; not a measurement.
{"formula": "Cs2Cu(SeO4)2", "space_group": "P-1", "property": "Bader charges", "method": {"name": "r²SCAN+U (U = 3 eV on Cu), with Bader's analysis of the density", "program": "our DFT code", "known_error": "In our tests on over 100 crystals, our DFT code's and VASP's mean charges of an element differed by 0.01 e in the median, and by about 0.3 e at most, in perchlorates, where our DFT code's match a calculation with all the electrons."}, "notes": ["A Bader charge is not an oxidation state: in a salt it's usually smaller, and in an alloy it also counts how the atoms share the space.", "Our own script averages the atoms' charges, and gives any maximum of the density on a bond between two like atoms of a non-metal or metalloid to those atoms.", "The remaining notes are on the crystal's structure and ground state.", "In our tests on ten oxides and oxychlorides of divalent Cu, the gap in r²SCAN with a U missed measured ones by 0.4 eV on average, and was from 1.0 too narrow to 0.4 too wide.", "r²SCAN+U can choose the wrong magnetic order, or give one to a crystal that really has none."], "structure": {"cell": {"a": 4.994, "b": 7.964, "c": 7.775, "alpha": 73.24, "beta": 77.82, "gamma": 68.99}, "sites": [["Cs", "2i", 0.3542, 0.3275, 0.2943], ["Cu", "1a", 0, 0, 0], ["Se", "2i", 0.4115, 0.2242, 0.8096], ["O", "2i", 0.2034, 0.1658, 1.0018], ["O", "2i", 0.2666, 0.4395, 0.7088], ["O", "2i", 0.2848, 0.7828, 0.1239], ["O", "2i", 0.463, 0.0846, 0.6803]], "relaxed_in": "r²SCAN+U (U = 3 eV on Cu)", "starting_structure": "a guess, made by putting other elements into another crystal's structure, and relaxing or resizing it with learned potentials"}, "values": {"mean_charges_e": {"Cs": 0.92, "Cu": 1.26, "Se": 2.94, "O": -1.12}, "mean_basin_volumes_Å3": {"Cs": 37.6, "Cu": 12.6, "Se": 8.4, "O": 17.7}}, "ground_state": {"method": "r²SCAN+U", "program": "our DFT code", "energy_above_hull_meV_per_atom": 0, "magnetic_order": "antiferromagnetic"}, "notes_on_the_results": {"notes": ["The basins leave out 10% of the cell, where the density is under 0.001 electrons per bohr³."]}, "run_times": {"this_property": ["Our DFT code, r²SCAN+U single point with Bader charges (26 atoms, 84 k-points, spin-polarised): 48 s on 16 vCPUs (AMD EPYC)."]}}